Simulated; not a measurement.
{"formula": "Y4As3P", "space_group": "Cmmm", "property": "optical response and colour of a metal", "method": {"name": "r²SCAN", "program": "dft", "known_error": "In our tests on 21 metals, its reflectance near 633 nm missed the measured one by 4 percentage points in the median, but by 19 to 28 in copper, TiN and AuAl₂, and in an earlier test by 38 in VN."}, "notes": ["The spectrum is that of independent particles, without local fields or spin–orbit coupling. The free electrons' damping isn't calculated, but taken as 0.1 eV. The transitions between bands are smeared by 0.1 eV, and their lifetimes, which would smooth peaks and dips, are left out.", "A reflectance is a flat surface's at normal incidence, and the colour is that of its mirror reflection in daylight. They and ε are means over polarisations. The film is free-standing and has that mean ε, and the sunlight is AM1.5G. The sphere is far smaller than the wavelength, and a value for a range is a mean over photon energy.", "The lowest plasmon is taken as the first energy at which ε₁ rises through zero with an ε₂ under 2, or under 5 if that zero is sharp. The strongest peak of energy loss can lie far higher. Over 8 eV ε₁ often grazes zero, so the plasmon can be many eV wide, and another zero could have counted. Its energy hasn't been tested against measurement."], "structure": {"cell": {"a": 8.189, "b": 11.579, "c": 4.093}, "sites": [["Y", "4g", 0.2461, 0, 0], ["Y", "4j", 0, 0.248, 0.5], ["As", "2c", 0.5, 0, 0.5], ["As", "4e", 0.25, 0.25, 0], ["P", "2d", 0, 0, 0.5]], "relaxed_in": "r²SCAN", "starting_structure": "a calculated one from the Alexandria database"}, "values": {"unscreened_plasma_energy_of_free_electrons_eV": 1.67, "polarisation_of_plasmon_and_onset": "none, as they are those of the mean ε", "lowest_plasmon_eV": 10.87, "interband_onset_eV": null, "reflectance_percent": {"450 nm": 35, "550 nm": 35, "633 nm": 37, "650 nm": 37}, "permittivity_at_633_nm": {"ε1": 8.2, "ε2": 10}, "interband_ε2": {"0.5 eV": 0.77, "0.75 eV": 0.31, "1 eV": 5.8, "1.25 eV": 10, "1.5 eV": 12, "2 eV": 10, "3 eV": 9.2, "5 eV": 9.1}, "colour_CIELAB": {"L*": 66, "a*": 1, "b*": 1, "C*": 2}, "sunlight_absorbed_by_an_opaque_piece_percent": 63, "daylight_through_a_10_nm_film_percent": 41, "width_of_hyperbolic_range_eV": 0.0, "absorption_of_a_small_sphere_in_water_um2_per_um3": {"400 to 700 nm": 12, "700 to 1350 nm": 3.8}, "mean_interband_ε2_from_800_to_2500_nm": 5.9}, "ground_state": {"method": "r²SCAN", "program": "dft", "energy_above_hull_meV_per_atom": 4, "magnetic_order": "none"}, "notes_on_the_results": {"notes": ["The free electrons' plasma energy is 1.67 eV (1.6 along a, 1.7 along b and 1.7 along c). The mean ε₁ first rises through zero at 0.47 eV, but with an ε₂ of 3.7 that is too damped to count as a plasmon. With such a loss a zero counts only if its width is under a fifth of its energy, and this one's width is 0.11 eV, which depends on the assumed damping. The lowest zero that is sharp, or has little loss, is the plasmon at 10.87 eV.", "Up to 8 eV, the mean ε₂ of the transitions between bands has a local peak of 13 at 1.6 eV. It is already over 1 at 0.3 eV, the lowest energy that is looked at, so no onset is given. But it falls under 1 higher up. Counting only energies below 5 eV, it stays there longest from 0.47 eV, and that stretch ends at 0.83 eV. A clear window, in which it stays under 1 just above the plasmon, is looked for only where the plasmon lies under 5 eV.", "The absorption of a small sphere of it in water has no strong, clear peak between 0.5 and 5 eV, but rises to 43 μm² per μm³ by 5 eV. The sphere's plasmon needs ε₁ near −3.5 and a small ε₂."]}, "run_times": {"this_property": ["r²SCAN single point with independent-particle optics (8 atoms, 324 k-points, 124 bands, k·p interpolation between the k-points): 1.9 min on 4 vCPUs (AMD EPYC)."]}}